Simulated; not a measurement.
{"compound": "Cu2(C10H19N2)2", "formula": "C20H38Cu2N4", "g_per_mol": 461.6, "ligands_with_charges_guessed_from_their_bond_lengths": {"C10H19N2": "CC(C)(C)N=C1CCC(C)(C)[N-]1, bound by 2 N to 2 metal atoms"}, "crystal": "The start is a measured structure (at 200 K, Jason P. Coyle et al., 2012, doi:10.1039/c2cc35415b; COD 7108470). As it's used here, it's in P2_1/c and is made of molecules, with 2 C20H38Cu2N4 in a primitive cell.", "method": "Plane-wave PAW DFT in VASP 6.6.1, at 520 eV, without spin–orbit coupling. rev-vdW-DF2 relaxed the crystal, with its cell and in its starting symmetry unless a mode at Γ proved clearly unstable, and the free molecule. r²SCAN-D4, r²SCAN+rVV10 and, in all but the dearest crystals, PBE0-D4 are single points on those structures. The compound is taken to stay this crystal and to evaporate whole: melting, other crystal forms, the loss of a ligand and decomposition weren't calculated, so a value doesn't show that it can be sublimed. Each molecule is in a cube that keeps it over 9 Å from its images, with a dipole correction. The crystal's k-mesh is 2×2×2 for its energies, in a primitive cell of 9.4×10.0×12.0 Å, and repeats over at least 10.5 Å for its relaxation. PBE0's exact exchange is cut off at 7 Å in both phases. No other size of molecule was tried in the vapour. Every method shares rev-vdW-DF2's harmonic vibrations. The crystal has no thermal expansion or disorder, which overstates the entropy of sublimation and the pressure. The gas is ideal, with one conformer and any mirror image. Above its melting point the real pressure is the liquid's, which is lower. The vibrations come from finite differences, of 0.007 Å in the gas and 0.015 Å in the crystal, in a cell of 256 atoms at one k-point, with Phonopy and no dipole–dipole correction. Imaginary modes count as real, and none as under 8 cm⁻¹. By our own approximation, each group that can turn has a weak further spring, so that its entropy tends to a free rotor's and doesn't grow without limit.", "known_errors": ["In a check against measurements, rev-vdW-DF2 met our marks for enthalpies and temperatures, but missed our mark for changes between like compounds. They're mostly halides, carbonyls, cyclopentadienyls and β-diketonates, with no amide or alkoxide. Some vibrations, single points and gases' shapes were redone after its first scores.", "On 69 measured crystals the enthalpy's mean error was 13% in rev-vdW-DF2, 13% in r²SCAN-D4, 19% in r²SCAN+rVV10 and 11% in PBE0-D4, with biases of +8%, +3%, +17% and +3%. Part of that is the measurements', as two of one compound differ by 13% on average, in the 39 that have several. In rev-vdW-DF2 the change between 92 like pairs was off by 14 kJ/mol (81% of its mean size), with the right sign in 40 of the 53 changes of 10 kJ/mol or more.", "On 29, the kelvins at which a measured pressure is reached were off by 8%, 12%, 8% and 12%, in that order of methods, and the pressures by a mean 1.0, 1.6, 1.0 and 1.7 powers of ten. For the 16 metal-organics, hypothetical packings included, log10 of the calculated pressure over the measured one averaged +1.2, +1.9, +0.1 and +2.4, and 9 M(acac)3's entropies of sublimation were 12 to 20% too high, which r²SCAN+rVV10's high enthalpies offset.", "Hypothetical packings were off by 24% in 25 enthalpies and 15% in 6 temperatures, in rev-vdW-DF2. The worst temperature, ZrBr4's, was off by -44%.", "A second DFT program, our DFT code, repeated 44 early crystals' static energies on the same structures. It differed by a mean 1.5% in r²SCAN+rVV10, but was always lower in rev-vdW-DF2: by 4 to 7% for compounds with carbon, and by up to 18% for halides.", "In small crystals, 680 eV (six tested) or finer grids (five) moved the static energies by 0.6% at most. Another 3 Å on the least vacuum and the mesh's least repeat (eleven) moved them by up to 0.3%, or 2% in SbI3. A larger cell for the vibrations moved six crystals' entropies by up to 1.6%, and their lowest optical modes by up to 7%, but in 39 whose first cell had forces of over 0.04 eV/Å it moved the entropy by up to 6%, and in 17 of those a low mode by 10 to 58%. ", "For a random 30 early molecules of over 35 atoms, a longer search of the gas's shapes, from another seed, gained at most 0.6 kJ/mol (0.3% of the static energy). "], "spin": {"net_unpaired_electrons": "0", "about": "No other spin of the crystal's own molecule was calculated. The monomer's spin was chosen separately."}, "sublimation": [{"change": "Cu2(C10H19N2)2, crystal → Cu2(C10H19N2)2, gas", "static_energy_kJ_per_mol": {"rev-vdW-DF2": 155.4, "r²SCAN-D4": 142.7, "r²SCAN+rVV10": 162.3, "PBE0-D4": 135.1, "range": "27.2 kJ/mol, 18% of their mean size"}, "enthalpy_at_298_K_kJ_per_mol": {"rev-vdW-DF2": 152.5, "r²SCAN-D4": 139.9, "r²SCAN+rVV10": 159.4, "PBE0-D4": 132.2, "range": "27.2 kJ/mol, 19% of their mean size"}, "entropy_at_298_K_and_1_bar_J_per_mol_K": 240, "zero_point_change_kJ_per_mol": -1.2}, {"change": "1/2 Cu2(C10H19N2)2, crystal → CuC10H19N2 (the monomer), gas", "static_energy_kJ_per_mol": {"rev-vdW-DF2": 309.2, "r²SCAN-D4": 322.6, "r²SCAN+rVV10": 334.7, "PBE0-D4": 295.7, "range": "39.0 kJ/mol, 12% of their mean size"}, "enthalpy_at_298_K_kJ_per_mol": {"rev-vdW-DF2": 302.5, "r²SCAN-D4": 315.9, "r²SCAN+rVV10": 328.0, "PBE0-D4": 289.0, "range": "39.0 kJ/mol, 13% of their mean size"}, "entropy_at_298_K_and_1_bar_J_per_mol_K": 236, "zero_point_change_kJ_per_mol": -6.9}], "vapour_pressure_over_the_crystal": {"°C": [25, 200, 250, 300], "log10_Pa": {"r²SCAN-D4": [-7.0, 2.0, 4.6], "r²SCAN+rVV10": [-10.4, -0.1, 1.5, 2.9], "PBE0-D4": [-5.6, 2.9, 4.2, 5.3]}, "K_at_which_it_is_133_Pa_(1_Torr)": {"rev-vdW-DF2": 521, "r²SCAN-D4": 477, "r²SCAN+rVV10": 545, "PBE0-D4": 450, "range": "95 K, 19% of their mean size"}, "share_of_the_molecules_there": {"Cu2(C10H19N2)2": {"rev-vdW-DF2": 1.0, "r²SCAN-D4": 1.0, "r²SCAN+rVV10": 1.0, "PBE0-D4": 1.0}, "CuC10H19N2 (the monomer)": {"rev-vdW-DF2": 5.8e-16, "r²SCAN-D4": 3.2e-20, "r²SCAN+rVV10": 4.6e-17, "PBE0-D4": 4e-19}}}, "parts_of_the_first_static_energy_kJ_per_mol": {"parting_the_rigid_molecules_in_rev-vdW-DF2": 157.5, "their_relaxing_in_the_gas_in_rev-vdW-DF2": -2.2, "the_D4_term_of_r²SCAN-D4": 97.2, "the_D4_term_of_PBE0-D4": 152.4}, "in_rev-vdW-DF2": {"mean_bonds_Å": {"measured": {"Cu–N": 1.877, "Cu to Cu (bridged, and perhaps no bond)": 2.473}, "relaxed_crystal": {"Cu–N": 1.876, "Cu to Cu (bridged, and perhaps no bond)": 2.462}, "gas": {"Cu–N": 1.874, "Cu to Cu (bridged, and perhaps no bond)": 2.461}}, "crystal": {"density_g_per_cm3": 1.42, "short_contacts_between_molecules_Å": {"H···H": 2.21, "C···H": 2.79, "N···H": 2.89, "Cu···C": 3.81}, "lowest_optical_modes_at_Γ_cm-1": "20 34 35 41 46 49 51 51 51 53 65 66", "space_group": "P2_1/c", "hall_symbol": "-P 2ybc", "cell_Å_and_degrees": [10.035, 9.354, 12.033, 90.0, 107.109, 90.0], "fractional_sites": "Cu 0.3776 0.5315 0.9885; N 0.3139 0.3716 0.8918; N 0.4517 0.6885 0.0818; C 0.5887 0.7133 0.1284; C 0.1099 0.3282 0.7138; C 0.1230 0.2069 0.9051; C 0.0862 0.4685 0.8808; C 0.3158 0.7334 0.2198; C 0.2415 0.8398 0.0197; C 0.6100 0.8440 0.2075; C 0.4691 0.9198 0.1656; C 0.1619 0.3406 0.8470; C 0.3663 0.7957 0.1211; H 0.1483 0.4192 0.6738; H 0.9950 0.3307 0.6840; H 0.1429 0.2287 0.6812; H 0.1633 0.2172 0.0002; H 0.1656 0.1082 0.8796; H 0.0087 0.1948 0.8814; H 0.1194 0.4837 0.9760; H 0.9725 0.4507 0.8521; H 0.1084 0.5676 0.8398; H 0.4041 0.7081 0.2967; H 0.2481 0.8103 0.2471; H 0.2565 0.6342 0.1904; H 0.2767 0.8769 0.9459; H 0.1697 0.7492 0.9900; H 0.1829 0.9270 0.0455; H 0.6311 0.8082 0.2988; H 0.6978 0.9118 0.2040; H 0.4675 0.9922 0.0925; H 0.4441 0.9829 0.2342"}, "gas": {"Cu2(C10H19N2)2": {"search": "The learned potential OrbMol-v2 relaxed 32 shaken starts, with any groups turned, and no other isomer tried. DFT relaxed the shape that it has in the crystal's start, and the potential's lowest. They ended within 0.3 kJ/mol.", "ligand_atoms_at_bonding_distance": "Cu has 2 N (×2)", "dipole_D": 0.0, "symmetry_within_0.3_Å": {"symmetry_number": 1}, "lowest_modes_cm-1": "12 31 48 56 61 75 75 94 96 104 133 143", "structure_Å": "Cu -1.141 0.120 -0.446; Cu 1.141 -0.120 0.446; N -1.324 1.819 0.351; N 1.324 -1.819 -0.351; N -0.861 -1.570 -1.177; N 0.861 1.570 1.177; C 0.284 -2.260 -1.061; C -0.284 2.260 1.061; C -3.231 3.137 1.372; C -2.197 3.817 -0.853; C -3.536 1.739 -0.642; C 3.536 -1.739 0.642; C 3.231 -3.137 -1.372; C 2.197 -3.817 0.853; C -1.730 -1.573 -3.486; C -3.237 -2.156 -1.562; C 1.730 1.573 3.486; C 3.237 2.156 1.562; C 0.206 -3.537 -1.893; C -0.206 3.537 1.893; C -1.293 -3.688 -2.141; C 1.293 3.688 2.141; C -2.533 2.645 0.088; C 2.533 -2.645 -0.088; C -1.809 -2.236 -2.101; C 1.809 2.236 2.101; H -4.236 3.515 1.126; H -2.693 3.950 1.875; H -3.344 2.302 2.081; H -1.756 3.430 -1.784; H -1.479 4.520 -0.407; H -3.108 4.383 -1.107; H -3.823 0.886 -0.006; H -3.095 1.346 -1.573; H -4.446 2.303 -0.901; H 3.095 -1.346 1.573; H 4.446 -2.303 0.901; H 3.823 -0.886 0.006; H 2.693 -3.950 -1.875; H 3.344 -2.302 -2.081; H 4.236 -3.515 -1.126; H 1.479 -4.520 0.407; H 3.108 -4.383 1.107; H 1.756 -3.430 1.784; H -2.447 -2.032 -4.187; H -1.961 -0.500 -3.403; H -0.718 -1.665 -3.911; H -3.282 -2.555 -0.537; H -3.596 -1.116 -1.543; H -3.920 -2.741 -2.199; H 0.718 1.665 3.911; H 2.447 2.032 4.187; H 1.961 0.500 3.403; H 3.282 2.555 0.537; H 3.596 1.116 1.543; H 3.920 2.741 2.199; H 0.758 -3.376 -2.836; H 0.652 -4.411 -1.406; H -0.758 3.376 2.836; H -0.652 4.411 1.406; H -1.751 -4.258 -1.316; H -1.534 -4.199 -3.085; H 1.751 4.258 1.316; H 1.534 4.199 3.085"}, "CuC10H19N2 (the monomer)": {"search": "The learned potential OrbMol-v2 relaxed 32 shaken starts, with its groups turned and its ligands swung about the metal. DFT relaxed the shape that it has in the crystal's start, and the potential's lowest. They ended within 0.3 kJ/mol. A longer search with the potential, from another seed, then proposed a form. DFT relaxed that, which gained under 0.3 kJ/mol, if anything.", "net_unpaired_electrons": 0, "ligand_atoms_at_bonding_distance": "Cu has 2 N", "dipole_D": 0.45, "symmetry_within_0.3_Å": {"symmetry_number": 1, "is_chiral": true}, "lowest_modes_cm-1": "44 56 79 100 110 128 191 213 227 245 251 262", "structure_Å": "Cu 1.364 0.140 -1.150; N 0.603 -0.767 0.460; N -0.441 0.882 -0.700; C -0.464 0.017 0.319; C 2.197 -2.389 1.228; C -0.195 -2.649 1.885; C 1.198 -0.775 2.859; C -2.542 0.814 -1.981; C -1.542 3.008 -1.272; C -1.789 0.083 1.064; C -2.404 1.375 0.503; C 0.920 -1.624 1.605; C -1.739 1.542 -0.891; H 3.009 -1.680 1.003; H 2.517 -3.046 2.051; H 2.021 -3.003 0.332; H -1.112 -2.170 2.257; H -0.440 -3.203 0.966; H 0.134 -3.372 2.648; H 0.304 -0.212 3.168; H 1.508 -1.411 3.705; H 2.003 -0.052 2.654; H -2.726 -0.235 -1.699; H -3.515 1.303 -2.155; H -1.978 0.814 -2.927; H -0.933 3.522 -0.513; H -1.023 3.087 -2.240; H -2.511 3.526 -1.359; H -2.388 -0.809 0.811; H -1.671 0.092 2.157; H -2.117 2.228 1.140; H -3.504 1.349 0.448"}}}, "doubts": ["Some of these results are doubtful; see the notes after them."], "notes_on_the_results": {"doubts": ["Free Cu2(C10H19N2)2 has 1 mode under 15 cm⁻¹ in size. Unless it's only a group's turning, such a mode swings too far in the harmonic model, and each may overstate the pressure two to four times."]}, "run_times": ["r²SCAN single point on a molecule, to choose its spin, in VASP, 3 runs (32 to 64 atoms): 79 to 92 s each on 16 vCPUs (AMD EPYC, Intel Xeon).", "rev-vdW-DF2 relaxation of a crystal and its cell in VASP (128 atoms): 630 s on 16 vCPUs (AMD EPYC).", "rev-vdW-DF2 force constants of a crystal by finite differences in VASP, 6 runs (256 atoms): 2,580 to 3,485 s each on 32 vCPUs (AMD EPYC, Intel Xeon).", "phonons and free energies from the force constants, in Phonopy (128 atoms): 5 s on 4 vCPUs (AMD EPYC).", "single points on a crystal, up to r²SCAN+rVV10, in VASP (128 atoms): 521 s on 16 vCPUs (AMD EPYC).", "single points on a crystal, up to PBE0, in VASP (128 atoms): 3,527 s on 32 vCPUs (Intel Xeon).", "rev-vdW-DF2 single point on a molecule in its crystal's shape, in VASP (64 atoms): 263 s on 16 vCPUs (Intel Xeon).", "a search of a molecule's shapes, with the learned potential OrbMol-v2, 3 runs (32 to 64 atoms): 87 to 189 s each on 8 vCPUs (AMD EPYC).", "rev-vdW-DF2 relaxation of a molecule in VASP, 5 runs (32 to 64 atoms): 380 to 1,723 s each on 16 vCPUs (AMD EPYC, Intel Xeon).", "rev-vdW-DF2 force constants of a molecule by finite differences in VASP, 11 runs (32 to 64 atoms): 1,722 to 3,737 s each on 16 vCPUs (AMD EPYC, Intel Xeon).", "single points on a molecule, up to r²SCAN+rVV10, in VASP, 2 runs (32 to 64 atoms): 363 to 1,370 s each on 16 vCPUs (AMD EPYC).", "single points on a molecule, up to PBE0, in VASP, 2 runs (32 to 64 atoms): 276 to 644 s each on 16 vCPUs (AMD EPYC)."]}